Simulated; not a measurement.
{"title": "Al in place of Si, by its depth in H-covered Si(110)", "sort": "surface segregation", "process": "epitaxy on Si from the vapour, or its doping, pretreatment or contamination", "equation": "Al (deep) + Si (shallow) → Al (shallow) + Si (deep)", "surface": "H-covered Si(110): unreconstructed. Each dangling bond bears H.", "series": [{"series": "surface segregation, as the dopant changes (crystal: Si; face: (110); cover: H)", "what_changes": "the dopant", "here": "Al"}, {"series": "surface segregation, as the face changes (dopant: Al; crystal: Si; cover: H)", "what_changes": "the face", "here": "(110)"}, {"series": "surface segregation, as the crystal changes (dopant: Al; face: (110); cover: H)", "what_changes": "the crystal", "here": "Si"}, {"series": "surface segregation, as the cover changes (dopant: Al; crystal: Si; face: (110))", "what_changes": "the cover", "here": "H"}], "method": {"slab": "The slab has 9 atomic layers, and was built at the bulk's r²SCAN+rVV10 lattice constants. Its lowest layer is held, as is the underside's ending of H. The top's reconstruction and cover were chosen, and weren't tested against others. The dopant was relaxed from the lattice's sites. No other form, such as an interstitial, was searched for. For this record DFT relaxed all but the 24 held atoms of the slab's 132 (AlSi₁₀₇H₂₄), in a periodic cell of 11.53 by 10.87 Å at 90° (1.25 nm²) that is 30 Å high. Any DFT that went into making the slab beforehand, as for its lattice constants, was done in our DFT code, another plane-wave PAW code.", "dft": "Plane-wave PAW DFT in VASP 6.6.1, with a cutoff of 500 eV, a 2×2 mesh of k-points shifted from Γ by 0.5 and 0.5 of a step, Gaussian smearing of 0.02 eV and a dipole correction. Each gas is one molecule in a box, at the same cutoff. The PAW datasets are VASP's Al, H_GW and Si, whose projectors are applied in real space on slabs. Structures were converged on r²SCAN+rVV10's own forces, to 0.03 eV/Å unless a doubt says otherwise, by our optimiser, in which a learned potential only chooses the next point. Each energy is then a single point from a fresh start, with its total moment held at a whole number. Where a closed shell on a slab had orbitals that polarise easily, or a narrow gap, a start with opposed moments was tried too, and a triplet if that won, if the gap was narrow or, in r²SCAN+rVV10, if one atom had filled and empty levels close together. A molecule with a small gap was tried at other total moments. Other methods began from r²SCAN+rVV10's moments, and on a slab kept an open shell's total. The lowest state is given, and that search can miss a lower one. The values in HSE06-D3(BJ), rev-vdW-DF2 and RPBE are such single points on r²SCAN+rVV10's structures, and not those methods' own minima or saddles. RPBE has no dispersion term, so can put a state that dispersion binds, as it does a large adsorbed molecule, far too high. Short launches in RPBE start each run, seed its spins, and print the charges of r²SCAN+rVV10's orbitals, which they then hold still. Their energies and forces, of which VASP can warn, aren't used.", "search": "Each slab was relaxed by DFT from the built lattice, with no search for rebuilt forms, so a lower form may exist."}, "known_errors": ["This sort of step missed our check against measurements. Against 6 measured segregation enthalpies on Si(001) and Ge(001), r²SCAN+rVV10 was off by 0.29 eV on average (53% of their mean size), and too low in 4. On the same structures the error was 0.30 eV (53%) in HSE06-D3(BJ), 0.26 eV (47%) in rev-vdW-DF2, 0.28 eV (51%) in RPBE. Of 9 differences over 0.3 eV between those cases, r²SCAN+rVV10 had the right sign in 8, and was off by 0.39 eV (72%) on average. The references are all one laboratory's, from growth that may not have reached equilibrium, and no compound was checked. These checks, and any counts of repeated searches, are from calculations in our DFT code, another code. On our DFT code's structures for 81 cases, VASP's barriers and energies differed from that code's by a mean 0.016 eV in r²SCAN+rVV10 (1.4% of their mean size), by 0.009 eV or less in HSE06-D3(BJ) and RPBE (under 1%), and by 0.031 eV in rev-vdW-DF2 (3%). In the 38 quickest of 64 cases that were repeated whole, r²SCAN+rVV10's values differed by a median 0.013 eV (1%). But three of those searches ended with another path or site, and had values up to fourfold, or 1.5 eV, apart.", "In our DFT code, a finer k-mesh moved barriers and reaction energies by under 0.01 eV on average (under 1%), and by 0.17 eV at most.", "Segregation energies can depend more on the k-mesh than that average, where the dopant gives a carrier. A dopant can also give its carrier to the surface's own states, and its energy then needn't have levelled off by the deep reference's layer. Those tests were in our DFT code.", "Energies are electronic ones, extrapolated to no smearing, with no zero-point, thermal or entropy terms and no spin–orbit coupling. They hold for this slab and coverage, and the slab's size wasn't varied for this case."], "values": [{"quantity": "segregation energy to the top atomic layer", "definition": "The neutral slab's energy with the Al atom there, less that with it in the sixth atomic layer, so it's negative where the shallower site is favoured. There is one Al atom to 125 Å² of the face, so neither state is the dilute bulk's. In a covered site the Al atom starts bonded to that site's H.", "eV": {"r²SCAN+rVV10": 0.24, "HSE06-D3(BJ)": 0.26, "rev-vdW-DF2": 0.19, "RPBE": 0.25}, "agreement": "The slab's 3 methods with dispersion agree on the sign, and span 0.07 eV, or 29% of r²SCAN+rVV10's value. RPBE, without dispersion, has the same sign as r²SCAN+rVV10."}, {"quantity": "segregation energy to the second atomic layer", "definition": "As for the value before, at this site.", "eV": {"r²SCAN+rVV10": 0.04, "HSE06-D3(BJ)": 0.04, "rev-vdW-DF2": 0.04, "RPBE": 0.05}, "agreement": "The slab's 3 methods with dispersion agree on the sign, and span 0.00 eV. RPBE, without dispersion, has the same sign as r²SCAN+rVV10."}, {"quantity": "segregation energy to the third atomic layer", "definition": "As for the value before, at this site.", "eV": {"r²SCAN+rVV10": 0.02, "HSE06-D3(BJ)": 0.01, "rev-vdW-DF2": 0.02, "RPBE": 0.02}, "agreement": "The slab's 3 methods with dispersion agree on the sign, and span 0.01 eV."}, {"quantity": "segregation energy to the fourth atomic layer", "definition": "As for the value before, at this site.", "eV": {"r²SCAN+rVV10": -0.01, "HSE06-D3(BJ)": -0.01, "rev-vdW-DF2": -0.01, "RPBE": 0.0}, "agreement": "The slab's 3 methods with dispersion agree on the sign, and span 0.00 eV."}, {"quantity": "segregation energy to the top atomic layer, with that site's H gone to the gas as ½ H₂", "definition": "The energy of the slab with a bare Al atom in its top layer and of half a H₂ molecule, less that of the wholly covered slab with the Al atom in the sixth atomic layer.", "eV": {"r²SCAN+rVV10": -0.08, "HSE06-D3(BJ)": -0.34, "rev-vdW-DF2": -0.05, "RPBE": -0.08}, "agreement": "The slab's 3 methods with dispersion agree on the sign, and span 0.29 eV. RPBE, without dispersion, has the same sign as r²SCAN+rVV10."}], "notes": ["HSE06-D3(BJ)'s values, and any that build on them, are less sure for the state “Al in the top atomic layer”, the state “Al in the second atomic layer”, the state “Al in the third atomic layer”, the state “Al in the fourth atomic layer” and the state “Al in the sixth atomic layer”, where r²SCAN+rVV10's gap is under 0.3 eV, since exact exchange on so few k-points can open a false gap.", "HSE06-D3(BJ)'s exact exchange is on VASP's coarser grid (PRECFOCK = Fast). "], "states": {"about": "All of these are r²SCAN+rVV10's, unless a key names another method. An atom's number is its place in the cell, and a bonded neighbour is any atom within about 1.3 times the sum of the covalent radii, which at a saddle can be a mere contact. An atom's moment is that within its Voronoi cell. A slab's gap and edges are those of the whole thin slab at its k-points, surface states and underside included, so they aren't the material's own. Those points omit Γ, so they can overstate even the slab's gap, and serve only to compare states. Where a molecule has no bound empty level, its LUMO is a state of its box. The dipole is the whole cell's, and is positive where its positive end is on top. Bader's charges are left out where their basins were doubtful, and on a slab with covalent bonds between like atoms, where their signs can mislead. Hirshfeld's are on another scale, and are usually several times smaller. ", "each": [{"state": "Al in the top atomic layer", "formula": "AlSi₁₀₇H₂₄", "forms_relaxed_by_dft": 1, "bonded_neighbours_Å": {"Al5": "H131 1.60, Si3 2.47, Si2 2.47, Si17 2.48"}, "hirshfeld_charges_e": {"Al5": 0.13}, "moments_muB": {"cell": 1.0}, "gap_eV": {"r²SCAN+rVV10": 0.07, "HSE06-D3(BJ)": 0.19}, "band_edges_from_the_vacuum_eV": {"HSE06-D3(BJ)": {"highest_filled": -5.56, "lowest_empty": -5.37}}, "dipole_e_Å": -0.34, "positions_Å": "Si2 3.81 1.29 22.63; Si3 7.72 1.29 22.63; Al5 5.77 2.79 22.86; Si17 5.77 4.04 20.72; H131 5.77 3.74 24.14"}, {"state": "Al in the second atomic layer", "formula": "AlSi₁₀₇H₂₄", "forms_relaxed_by_dft": 1, "bonded_neighbours_Å": {"Al17": "Si5 2.44, Si29 2.44, Si21 2.45, Si20 2.45"}, "hirshfeld_charges_e": {"Al17": 0.06}, "moments_muB": {"cell": 1.0}, "gap_eV": {"r²SCAN+rVV10": 0.07, "HSE06-D3(BJ)": 0.14}, "band_edges_from_the_vacuum_eV": {"HSE06-D3(BJ)": {"highest_filled": -5.39, "lowest_empty": -5.25}}, "dipole_e_Å": -0.21, "positions_Å": "Si5 5.77 2.57 22.77; Al17 5.77 4.02 20.80; Si20 3.81 5.48 20.68; Si21 7.72 5.48 20.68; Si29 5.77 2.71 18.74"}, {"state": "Al in the third atomic layer", "formula": "AlSi₁₀₇H₂₄", "forms_relaxed_by_dft": 1, "bonded_neighbours_Å": {"Al29": "Si17 2.42, Si41 2.42, Si26 2.43, Si27 2.43"}, "hirshfeld_charges_e": {"Al29": 0.05}, "moments_muB": {"cell": 1.0}, "gap_eV": {"r²SCAN+rVV10": 0.06, "HSE06-D3(BJ)": 0.13}, "band_edges_from_the_vacuum_eV": {"HSE06-D3(BJ)": {"highest_filled": -5.3, "lowest_empty": -5.17}}, "dipole_e_Å": -0.14, "positions_Å": "Si17 5.77 4.11 20.77; Si26 3.80 1.31 18.74; Si27 7.73 1.31 18.74; Al29 5.77 2.74 18.78; Si41 5.77 4.10 16.77"}, {"state": "Al in the fourth atomic layer", "formula": "AlSi₁₀₇H₂₄", "forms_relaxed_by_dft": 1, "bonded_neighbours_Å": {"Al41": "Si29 2.42, Si53 2.42, Si45 2.43, Si44 2.43"}, "hirshfeld_charges_e": {"Al41": 0.05}, "moments_muB": {"cell": 1.0}, "gap_eV": {"r²SCAN+rVV10": 0.06, "HSE06-D3(BJ)": 0.13}, "band_edges_from_the_vacuum_eV": {"HSE06-D3(BJ)": {"highest_filled": -5.2, "lowest_empty": -5.07}}, "dipole_e_Å": -0.07, "positions_Å": "Si29 5.77 2.69 18.82; Al41 5.77 4.07 16.84; Si44 3.80 5.48 16.82; Si45 7.74 5.48 16.82; Si53 5.77 2.69 14.85"}, {"state": "Al in the sixth atomic layer", "formula": "AlSi₁₀₇H₂₄", "forms_relaxed_by_dft": 1, "bonded_neighbours_Å": {"Al65": "Si77 2.41, Si53 2.41, Si69 2.43, Si68 2.43"}, "hirshfeld_charges_e": {"Al65": 0.05}, "moments_muB": {"cell": 1.0}, "gap_eV": {"r²SCAN+rVV10": 0.06, "HSE06-D3(BJ)": 0.13}, "band_edges_from_the_vacuum_eV": {"HSE06-D3(BJ)": {"highest_filled": -5.1, "lowest_empty": -4.97}}, "dipole_e_Å": 0.06, "positions_Å": "Si53 5.77 2.69 14.97; Al65 5.77 4.07 12.99; Si68 3.80 5.49 12.98; Si69 7.74 5.49 12.98; Si77 5.77 2.69 11.01"}, {"state": "Al in the top atomic layer, without that site's H", "formula": "AlSi₁₀₇H₂₃", "forms_relaxed_by_dft": 1, "bonded_neighbours_Å": {"Al5": "Si2 2.38, Si3 2.38, Si17 2.42"}, "hirshfeld_charges_e": {"Al5": 0.21}, "gap_eV": {"r²SCAN+rVV10": 1.45, "HSE06-D3(BJ)": 1.86}, "band_edges_from_the_vacuum_eV": {"r²SCAN+rVV10": {"highest_filled": -4.94, "lowest_empty": -3.49}, "HSE06-D3(BJ)": {"highest_filled": -5.16, "lowest_empty": -3.3}}, "dipole_e_Å": 0.06, "positions_Å": "Si2 3.71 1.26 22.65; Si3 7.82 1.26 22.65; Al5 5.76 2.43 22.37; Si17 5.76 4.12 20.64"}, {"state": "H₂ in the gas", "formula": "H₂", "bonded_neighbours_Å": {"H1": "H2 0.74"}, "hirshfeld_charges_e": {"H1": 0.0}, "homo_lumo_gap_eV": {"r²SCAN+rVV10": 10.86, "HSE06-D3(BJ)": 11.46}}]}, "run_times": ["r²SCAN+rVV10 relaxation in VASP, with the learned potential PET-MAD choosing the steps, 6 runs (131 to 132 atoms): 529 to 1,942 s each on 32 vCPUs (AMD EPYC, Intel Xeon).", "r²SCAN+rVV10 single point in VASP, after a rough start in RPBE, 6 runs (131 to 132 atoms): 479 to 1,755 s each on 32 vCPUs (AMD EPYC).", "r²SCAN+rVV10 relaxation of a molecule in VASP, with the learned potential PET-MAD choosing the steps (2 atoms): 67 s on 8 vCPUs (AMD EPYC).", "r²SCAN+rVV10 single point of a molecule in VASP, after a rough start in RPBE (2 atoms): 107 s on 8 vCPUs (Intel Xeon).", "rev-vdW-DF2 single point in VASP, after a rough start in RPBE, 6 runs (131 to 132 atoms): 243 to 2,596 s each on 32 vCPUs (AMD EPYC).", "RPBE single point in VASP, after a rough start in RPBE, 6 runs (131 to 132 atoms): 368 to 655 s each on 32 vCPUs (AMD EPYC, Intel Xeon).", "HSE06-D3(BJ) single point in VASP, after a rough start in RPBE, 6 runs (131 to 132 atoms): 2,539 to 17,314 s each on 32 vCPUs (AMD EPYC).", "rev-vdW-DF2 single point of a molecule in VASP, after a rough start in RPBE (2 atoms): 34 s on 8 vCPUs (AMD EPYC).", "RPBE single point of a molecule in VASP, after a rough start in RPBE (2 atoms): 19 s on 8 vCPUs (AMD EPYC).", "HSE06-D3(BJ) single point of a molecule in VASP, after a rough start in RPBE (2 atoms): 26 s on 8 vCPUs (AMD EPYC)."]}